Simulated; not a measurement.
{"film": "amorphous Ga–Zn oxide (Ga:Zn = 2:1)", "defect": "an oxygen vacancy", "series": "Oxygen vacancies in amorphous Ga–Zn oxide (Ga:Zn = 2:1), from site to site", "method": "Plane-wave PAW DFT in our DFT code, at the one k-point (¼, ¼, ¼) and at the film's own fixed lattice. r²SCAN found the structures, with the middle of a smooth cutoff at 330 eV in the searches and then at 540 eV. HSE06, DD-PBE0 and HISS are single points at those structures, at 510 eV. DD-PBE0 has 1/ε∞ = 0.313 of exact exchange, by the film's calculated ε∞, and HISS is a double range-separated hybrid. An even number of electrons was relaxed without spin, and then tested for a lower magnetic state in r²SCAN, but in the hybrids only at saddles with a narrow gap. \"HSE06, relaxed\" is no single point, but has each structure converged again in HSE06. At each charge DFT relaxed starting structures about the site, and for a full shell that stayed there a learned potential proposed more. The lowest form at the site was taken, which needn't be the lowest in the cell. Where hops were searched, it then settled, step by step, into any lower minimum that it reaches with its electrons kept, either over less than 0.2 eV or, if that minimum is no hop away, by a way no higher than its lowest hop. Values are for the settled form unless they say otherwise. A vacancy lies at that O site of the perfect film which is left over when all O are matched to those by the least movement, so it can move while trapped electrons stay on some of the same metals. An ionised one often settles at another site, and its main level then includes that move. Annealing, which wasn't done, would let an ionised one find lower sites and the glass close up further about it, and so raise its levels. A formation energy has the Fermi level at the conduction edge, counts O from ½O₂ and H from ½H₂ at rest, and has Kumagai and Oba's correction for a charge's images. A level (q/q′) is the Fermi level at which those charges tie. Levels are counted from the same method's conduction edge in the perfect cell, with its atoms at rest, so a negative one is in the gap and a positive one in the band. That edge is at Γ, from a 2×2×2 mesh. Electrons that spread over more than a quarter of the atoms are the band's, and give no value. Atoms' shares and charges, lengths and harmonic wavenumbers are r²SCAN's. A free energy adds the ideal gas and three modes for each atom that comes or goes, and no other change in the film's vibrations or edges. To see whether the glass itself had relaxed, each full shell's form was undone, with any missing O put back in the best of up to 25 holes. A form one hop away wasn't, and may include such a gain. It's the end of one of the lowest few hops, and others may end lower. In, Ga and Zn count as bonded to O within 2.65, 2.35 and 2.5 Å, and to H within 2.45, 2.2 and 2.25. A bond to O is broken or made if it passes that by 0.15 Å on both sides. Coordinates are in Å from the O, the vacant site, the H or the middle of two H.", "film's_making": "The film is modelled by 8 cubic, periodic and stoichiometric cells of 168 atoms, with no surface and no hydrogen of their own. A learned potential cooled each from a melt, at 10 K/ps from 1,900 to 700 K, at no pressure. r²SCAN relaxed the cells to zero pressure, though a cube keeps a shear stress of about 1 GPa, and aged them: it put a vacancy (neutral, and +2) or a proton at each O, or a hydride beside each metal atom, relaxed, undid that and relaxed again, and kept any form that was over 0.04 eV lower with no O–O or metal–metal bond. A wider search can still find lower ones. A sputtered or ALD film isn't made so, and its structure may differ.", "known_errors": "At 34 sites r²SCAN's search was repeated with twice the effort and another seed. Of their 60 forms, 49 kept their energy within 0.05 eV. Seven came out lower, by up to 0.4 eV (about 30% of r²SCAN's gap), and four higher, by up to 0.75. Forms in five compositions were relaxed again in cells eight times as large, in r²SCAN at the lower cutoff and with no new search. Some bare vacancies then gave their electrons to the band, and fell by 0.4 to 1.5 eV (30% of r²SCAN's gap or more), so the small cell can hold forms that a film wouldn't. They were all three neutral ones whose filled level lay within 0.3 eV of the conduction edge, three of 13 from there to 0.7, and seven of nine at +1 within 0.6, but none of 13 deeper forms. With electrons kept at the defect, 39 levels moved by 0.05 eV (root mean square; 4% of that gap), and 81 formation energies by 0.06, but 20 others, in which more than five atoms move over 0.5 Å, by 0.18 (15%). At the same structures, 16 r²SCAN levels differed in VASP by 0.04 eV, and 40 formation energies by 0.07 (root mean squares; 3 and 5% of the gap). From each method's conduction edge, 29 levels lay on average 0.57 eV higher in r²SCAN than in the RPA with G₀W₀'s edge, and 0.40 higher in HSE06 (19 and 14% of G₀W₀'s gap). DD-PBE0's and HISS's differed from the RPA's by 2 and 5% of it (root mean squares), though their gaps are 17% wider. Where the ionised vacancy barely stays at its site, how far it settles depends on the search. ", "lab_check": "We found no measured thermodynamic level or formation energy of this defect in an amorphous film, so those and their trends with composition are unchecked. In crystalline ZnO, each method makes the vacancy deep, with no stable +1 charge, as is observed. Its filled level's depth there was 32% (1.0 eV) less than its absorption peak's energy in HSE06, which misses our bar of 0.8 eV, and 9 to 11% less in DD-PBE0 and HISS. With no bar set, 53 neutral vacancies' filled levels in amorphous InGaZnO₄ were compared with the mean optical depths of states in two sorts of transistor, which were put down to vacancies only by comparison with DFT. On average HSE06's were 17 and 31% too shallow, DD-PBE0's 36 and 13% too deep, and HISS's within 15%. HSE06's gap of amorphous InGaZnO₄ is 21% under measured ones, and DD-PBE0's and HISS's are 8 to 9% over.", "cell": {"atoms": "Ga48 Zn24 O96", "side_Å": 12.83, "film's_density_g/cm³": 5.08}, "site": "cell 1, site 127 (Ga2Zn), an O that was chosen at random, apart from its cell's others", "that_O_in_the_perfect_film": {"its_metals_(and_how_many_O_each_has)": "Ga at 1.81 Å (4 O), Ga at 1.88 Å (4 O), Zn at 1.99 Å (4 O)", "Bader_charge_e": -1.31, "electron's_potential_energy_over_the_mean_at_O_eV": 0.13, "atoms_within_3.5_Å_xyz": "O 0.00 0.00 0.00; Ga -1.36 0.19 1.18; Ga 1.35 1.30 -0.18; Zn 1.00 -1.31 -1.11; O 2.26 0.19 -1.30; O -1.75 2.03 0.98; O 0.42 2.69 -1.06; O 1.33 -1.52 2.22; O -2.97 -0.55 0.62; O -1.66 -1.95 -1.71; O -0.89 0.28 2.94; Zn -1.13 1.90 -2.18; Ga -2.91 -0.67 -1.24; O -2.69 1.10 -1.50; O 1.75 -2.85 -0.27; O 2.25 2.22 1.16"}, "cell's_gap_eV": {"r²SCAN": 2.09, "HSE06": 3.31, "DD-PBE0": 4.66, "HISS": 4.27, "HSE06, relaxed": 3.34}, "calculated_static_permittivity_in_the_correction": 10.4, "charges": [{"charge": "+2", "starting_structures": "27, of which 4 went to another place or bonding", "film's_change": {"furthest_move": "O by 1.56 Å", "move_over_0.5_Å": "6 O, 1 Zn and 1 Ga", "bonds_broken": "4 Ga–O and 4 Zn–O", "bonds_made": "5 Ga–O and 5 Zn–O"}, "atoms_within_3.5_Å_xyz": "O -0.44 1.19 1.11; Ga 1.09 1.50 0.12; O 1.78 0.13 -0.81; Ga -1.35 -0.40 1.46; Zn 0.79 -1.46 -1.20; O -0.84 -2.07 0.86; O -1.36 -1.77 -1.70; O 0.32 2.80 -1.05; O -3.04 -0.18 0.68; Zn -1.19 1.90 -2.23; O -2.64 0.95 -1.52; O 1.44 -1.72 2.36; Ga -2.96 -0.87 -1.14; O 2.02 -2.69 -0.42; O -1.21 0.02 3.21", "formation_energy_eV": {"r²SCAN": 3.59, "HSE06": 3.89, "DD-PBE0": 5.06, "HISS": 4.87, "HSE06, relaxed": 3.93}, "of_which_the_images'_correction_in_r²SCAN_eV": 0.39}, {"charge": "+1", "starting_structures": "6, of which 1 gave electrons to the conduction band", "trapped_electrons": {"of_the_highest_filled_level": "Ga with 3 O has 26% (and gains 0.41 e), Ga with 4 O has 13% (and gains 0.22 e)", "closest_of_those_metals": "Ga–Ga at 3.03 Å, against 3.23 in the perfect film"}, "film's_change": {"furthest_move": "O by 1.41 Å", "move_over_0.5_Å": "3 O", "bonds_broken": "2 Ga–O and 2 Zn–O", "bonds_made": "4 Ga–O and 2 Zn–O"}, "trapped_electrons'_Kohn–Sham_level_eV": {"r²SCAN": -0.96, "HSE06": -1.6, "DD-PBE0": -2.77, "HISS": -2.21, "HSE06, relaxed": -1.62}, "formation_energy_eV": {"r²SCAN": 4.74, "HSE06": 4.95, "DD-PBE0": 5.69, "HISS": 5.93, "HSE06, relaxed": 4.97}, "of_which_the_images'_correction_in_r²SCAN_eV": 0.09}, {"charge": "0", "starting_structures": "34, of which 4 gave electrons to the conduction band", "trapped_electrons": {"of_the_highest_filled_level": "Ga with 3 O has 20% (and gains 0.67 e), Ga with 3 O has 17% (and gains 0.53 e)", "closest_of_those_metals": "Ga–Ga at 2.52 Å, against 3.23 in the perfect film"}, "film's_change": {"furthest_move": "Zn by 0.40 Å"}, "atoms_within_3.5_Å_xyz": "Ga -1.08 0.30 1.06; Ga 1.07 1.18 0.07; O 2.08 0.15 -1.07; Zn 1.29 -1.51 -1.31; O 0.37 2.63 -1.02; O -2.76 -0.54 0.65; O -1.78 2.10 1.00; O 1.30 -1.50 2.16; O -1.56 -1.90 -1.69; O -0.88 0.31 2.92; Zn -1.16 1.93 -2.20; Ga -2.89 -0.67 -1.20; O -2.70 1.11 -1.49; O 2.21 2.22 1.19; O 1.77 -2.95 -0.26", "trapped_electrons'_Kohn–Sham_level_eV": {"r²SCAN": -1.55, "HSE06": -2.34, "DD-PBE0": -3.54, "HISS": -3.01, "HSE06, relaxed": -2.26}, "formation_energy_eV": {"r²SCAN": 3.88, "HSE06": 3.7, "DD-PBE0": 3.81, "HISS": 4.06, "HSE06, relaxed": 3.69}, "a_lower_form_one_hop_away": {"hop": "the vacancy moves", "barrier_in_r²SCAN_eV": 1.43, "formation_energy_eV": {"r²SCAN": 3.08, "HSE06": 2.85, "DD-PBE0": 2.94, "HISS": 3.14, "HSE06, relaxed": 2.85}}}], "level_(+2/0)_from_the_conduction_edge_eV": {"r²SCAN": 0.14, "HSE06": -0.09, "DD-PBE0": -0.62, "HISS": -0.41, "HSE06, relaxed": -0.12}, "that_level_with_the_lower_forms_one_hop_away_eV": {"r²SCAN": -0.26, "HSE06": -0.52, "DD-PBE0": -1.06, "HISS": -0.87, "HSE06, relaxed": -0.54}, "stable_charge_at_the_conduction_edge,_before_any_hop": {"r²SCAN": "+2", "HSE06": "0", "DD-PBE0": "0", "HISS": "0", "HSE06, relaxed": "0"}, "those_methods_agree_on_it": false, "levels_with_every_charge_at_the_chosen_site_eV": {"(+2/+1)": {"r²SCAN": 1.14, "HSE06": 1.06, "DD-PBE0": 0.63, "HISS": 1.06, "HSE06, relaxed": 1.04}, "(+1/0)": {"r²SCAN": -0.86, "HSE06": -1.24, "DD-PBE0": -1.88, "HISS": -1.87, "HSE06, relaxed": -1.28}}, "correlation_energy_U_there,_the_second_electron's_level_less_the_first's_eV": {"r²SCAN": -2.0, "HSE06": -2.3, "DD-PBE0": -2.51, "HISS": -2.93, "HSE06, relaxed": -2.32}, "repeats": [{"method": "Exact exchange with RPA correlation in our DFT code, on r²SCAN's orbitals, with a screening cutoff of 200 eV and at the same k-point and structures. The program warns of so coarse a mesh, but in one InGaZnO₄ cell a 2×2×2 one moved a level and two barriers by under 0.01 eV (about 1% of a barrier). The gap and the edge are G₀W₀'s, on r²SCAN, with a 2×2×2 mesh and a screening cutoff of 100 eV, and the images' correction is r²SCAN's.", "cell's_gap_eV": 4.04, "level_(+2/0)_from_the_conduction_edge_eV": -0.56}], "notes": ["At charge +2, the film doesn't go back once the defect is undone, but in r²SCAN stays 0.22 eV over where it began.", "In r²SCAN, the other charge is the stable one after that hop."], "note_on_the_runs": "A run of rough relaxations has up to four, with the time of all and the steps of the longest.", "run_times": ["rough r²SCAN relaxations of a search, in our DFT code, 38 runs (167 to 168 atoms): 113 to 2,026 s each on 4 vCPUs (AMD EPYC, Intel Xeon).", "relaxations with a learned potential, and not DFT, 2 runs (167 atoms): 6 s each on one shared H100.", "r²SCAN relaxation and single point, in our DFT code, 4 runs (167 to 168 atoms): 243 to 1,161 s each on 8 vCPUs (AMD EPYC, Intel Xeon).", "single points in HSE06, DD-PBE0, HISS, with the search for lower states, in our DFT code, 3 runs (167 atoms): 37 to 159 s each on one H100.", "HSE06 relaxation and single point, in our DFT code (167 atoms): 618 s on 16 vCPUs (Intel Xeon 6975P-C).", "HSE06 relaxation and single point, in our DFT code, 2 runs (167 atoms): 23 to 62 s each on one H100.", "the molecule O₂ in each method, in our DFT code (2 atoms): 43 s on one H200.", "r²SCAN force constants by finite differences, in our DFT code (168 atoms): 360 s on 8 vCPUs (Intel Xeon).", "single point with r²SCAN, then GW, in our DFT code (168 atoms): 37 s on one H100.", "single point with r²SCAN, then the RPA, in our DFT code, 2 runs (167 atoms): 89 to 93 s each on one H100.", "rough r²SCAN relaxations of a search, in our DFT code (168 atoms): 7 s on one H200.", "r²SCAN relaxation and single point, in our DFT code (168 atoms): 11 s on one H200.", "single points in HSE06, DD-PBE0, HISS, with the search for lower states, in our DFT code (168 atoms): 36 s on one H200.", "HSE06 relaxation and single point, in our DFT code (168 atoms): 18 s on one H200.", "single points in r²SCAN, HSE06, DD-PBE0, HISS, with the search for lower states, in our DFT code (168 atoms): 130 s on one H200.", "single points in HSE06, with the search for lower states, in our DFT code (168 atoms): 34 s on one H200."]}